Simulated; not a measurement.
{"formula": "FeAsS", "space_group": "P2_1/c", "property": "point defect", "of": {"defect": "As vacancy"}, "method": {"name": "HSE06 supercell at one k-point, with the atoms held where r²SCAN left them after a search in PBEsol, and corrected for its size", "program": "VASP 6.6.1, with our DFT code for the band gap and the permittivities, and pydefect 0.10.1 for the correction"}, "notes": ["Charges from +3 to −3 were calculated, in a supercell of 72 atoms whose images lie 10.7 Å apart. There, at one mean-value k-point, away from Γ, VASP relaxed 25 defect structures with PBEsol, and then, with r²SCAN, the best at each charge that the defect held. A relaxation stops, often at its first step in the second functional, once it is predicted to gain under 4 meV more in the first or 8 meV in the second, and that gain is counted. One that runs out of steps may have up to 50 meV left. The size correction (after Kumagai and Oba) uses a static permittivity of 29 to 33 by axis.", "Each charge's spin was chosen at a k-point that splits degenerate levels, and in PBEsol unless another came close there, so a higher one may be the true one.", "HSE06 may make the gap of a non-magnetic compound of Fe far too wide, as it does pyrite's by over 1 eV, so levels may lie nearer one edge or both than is given."], "caution": "Some of these results are doubtful; see the notes after them.", "structure": {"cell": {"a": 5.697, "b": 5.643, "c": 5.714, "beta": 111.72}, "sites": [["Fe", "4e", 0.2126, 0.0087, 0.2038], ["As", "4e", 0.3527, 0.6304, 0.1288], ["S", "4e", 0.1523, 0.1304, 0.8225]], "relaxed_in": "r²SCAN", "starting_structure": "a measured one from the Crystallography Open Database"}, "values": {"host_band_gap_eV": 1.28}, "ground_state": {"method": "r²SCAN", "program": "our DFT code", "energy_above_hull_meV_per_atom": 5, "magnetic_order": "none"}, "notes_on_the_results": {"notes": ["VASP then ran HSE06 on five of the defect's structures and on the perfect cell, with the atoms held. Those are the states that were stable in r²SCAN or might become so, and the hybrid hasn't tested any other charge. The valence-band top is the perfect cell's highest level, moved by r²SCAN's step from its k-point to the true top, and the gap of 1.3 eV is HSE06's by our DFT code.", "As the Fermi level rises through the gap, the defect's charge seems to go from +1 to 0, then −1. (+1/0) isn't settled, and came out 0.55 eV above the valence-band top and 0.73 eV below the conduction-band bottom. (0/−1) isn't settled, and came out 0.70 eV above the valence-band top and 0.58 eV below the conduction-band bottom.", "Counting from the valence-band top, the study from r²SCAN's energies, in the same gap, has (+1/0) at 0.44 eV; (0/−1) at 0.73 eV.", "At a charge of +1, with two unpaired electrons, its 3 nearest Fe (at first 2.37 to 2.40 Å away) move about 0.1 Å outwards, and its nearest S (at first 2.37 Å away) moves about 0.2 Å outwards. At a charge of 0, with one unpaired electron, its 3 nearest Fe (at first 2.37 to 2.40 Å away) move about 0.1 Å outwards, and its nearest S (at first 2.37 Å away) moves about 0.05 Å outwards. At a charge of −1, with two unpaired electrons, its 3 nearest Fe (at first 2.37 to 2.40 Å away) move about 0.1 Å outwards, and its nearest S (at first 2.37 Å away) moves about 0.15 Å inwards.", "At a charge of +1, HSE06 leaves a force of 1.8 eV/Å, net of any in the perfect cell, on an atom, so that state might gain up to some tenths of an eV by relaxing.", "At a charge of +1, 0 and −1 the host's own atoms have taken moments in the hybrid, which the runs without spin lack. That can make it far too stable, so these levels and energies can't be trusted.", "In r²SCAN another spin lay about as low at a charge of 0. The hybrid wasn't run with that spin, so such a charge may be more stable than it seems here.", "The remaining notes are on the crystal's structure and ground state.", "At its size, the gap in r²SCAN is typically 20 to 40% too narrow, by our tests, and can be under half the real one."], "on_the_method": {"known_error": "This sort of defect wasn't checked systematically, but donors' levels deeper than 0.1 eV were 0.3 eV from measured ones on average, and anion vacancies' 0.5 eV."}}, "run_times": {"this_property": ["Our DFT code, r²SCAN single point (12 atoms, 48 k-points): 8 s on 4 vCPUs (AMD EPYC).", "Our DFT code, HSE06 single point with band energies (12 atoms, 96 k-points, bands at 7 k-points): 3.3 min on 16 vCPUs (AMD EPYC).", "Our DFT code, HSE06 single point (12 atoms, 96 k-points): 1.8 min on 16 vCPUs (AMD EPYC).", "Our DFT code, r²SCAN single point with band energies (12 atoms, 5×5×5 k-mesh, bands at 4 k-points): 16 s on 4 vCPUs (AMD EPYC).", "Our DFT code, r²SCAN DFPT Γ-point phonons, permittivity and Born charges with their ground state (12 atoms, 150 k-points, further k-points of its own for the field's response): 57 s on 16 vCPUs (AMD EPYC).", "pydefect, finite-size charge corrections, 34 runs: 2 to 4 s each on 4 vCPUs, summing to 86 s.", "Its runs, timed or not, include those on the perfect crystal, and the semilocal search for the defect's structures."]}}